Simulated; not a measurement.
{"formula": "LaNi5Si3", "space_group": "Cmcm", "property": "electric field gradients and quadrupole couplings", "method": {"name": "r²SCAN", "program": "our DFT code", "known_error": "In our tests on 74 crystals, 83 quadrupole couplings of various elements lay typically 10% from the measured ones, and within 25% four times in five, though small ones can be far off."}, "notes": ["The gradients are for atoms at rest. Vzz is the tensor's principal value of largest size. A coupling is the size of eQVzz/h, for the isotope's tabulated quadrupole moment Q (Stone, IAEA, INDC(NDS)-0833, 2021). A site's number counts its element's sites in the structure's order."], "caution": "Some of these results are doubtful; see the notes after them.", "values": {"sites": {"La": {"Vzz_1e21_V_per_m2": 3.21, "asymmetry": 0.49, "Vzz_axis": "along a", "isotope": "139La", "quadrupole_coupling_size_MHz": 16.0, "highest_NQR_line_MHz": 3.34}, "Ni1": {"Vzz_1e21_V_per_m2": -2.95, "asymmetry": 0.06, "isotope": "61Ni", "quadrupole_coupling_size_MHz": 11.6, "highest_NQR_line_MHz": 5.78}, "Ni2": {"Vzz_1e21_V_per_m2": -1.97, "asymmetry": 0.29, "isotope": "61Ni", "quadrupole_coupling_size_MHz": 7.73, "highest_NQR_line_MHz": 3.92}, "Ni3": {"Vzz_1e21_V_per_m2": -3.93, "asymmetry": 0.38, "isotope": "61Ni", "quadrupole_coupling_size_MHz": 15.4, "highest_NQR_line_MHz": 7.88}, "Si1": {"Vzz_1e21_V_per_m2": -2.15, "asymmetry": 0.89}, "Si2": {"Vzz_1e21_V_per_m2": -1.1, "asymmetry": 0.25}}}, "structure": {"cell": {"a": 3.697, "b": 11.688, "c": 11.613}, "sites": [["La", "4c", 0, 0.164, 0.25], ["Ni", "4a", 0, 0, 0], ["Ni", "8f", 0, 0.196, 0.5658], ["Ni", "8f", 0, 0.4496, 0.1455], ["Si", "4c", 0, 0.8898, 0.25], ["Si", "8f", 0, 0.3835, 0.5354]], "relaxed_in": "r²SCAN", "starting_structure": "a calculated one from the Alexandria database"}, "ground_state": {"method": "r²SCAN", "program": "our DFT code", "energy_above_hull_meV_per_atom": 0, "magnetic_order": "none"}, "notes_on_the_results": {"notes": ["The gradient at Ni1, Ni2 and Ni3 is less sure than the known error says. In our repeats of gradients over 0.3 × 10²¹ V/m² that passed our other checks, our DFT code's and VASP's sizes differed by over a quarter at 17 of 48 sites of Ni and 12 of 44 of Ir, against 4% of all others.", "At Ni1, Ni2, Ni3, Si1 and Si2, a coarser mesh of k-points may change the gradient by up to a quarter, or by 0.04 × 10²¹ V/m² where it is small.", "Where the asymmetry is near 1, Vzz's sign and axis say little."]}, "run_times": {"this_property": ["Our DFT code, r²SCAN single point with electric field gradients, 2 runs (18 atoms): 21 s (324 k-points) and 38 s (768 k-points) on 16 vCPUs (AMD EPYC)."]}}